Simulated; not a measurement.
{"formula": "Np(IO3)4", "space_group": "P4_2/n", "property": "relaxed structure and formation energy", "method": {"name": "r²SCAN+rVV10", "program": "dft", "known_error": "On compounds of Pa to Cm in our tests, with or without rVV10, it missed over 50 measured formation enthalpies by 0.07 to 0.08 eV per atom and 147 volumes by 2.2% on average."}, "notes": ["A learned potential took the relaxation's first steps, and DFT finished it. No distortion of lower symmetry was looked for, except any that an order of spins or orbitals brings, so the crystal may be unstable against one.", "The values with spin–orbit coupling rest on a further run, with no atom moved and the spins started along c. All the others leave it out. With Pa to Cm we haven't tested the coupling's effect on the formation energy against measurement, and it can differ much between functionals and between programs.", "The hull is built from a list of measured and predicted phases of these elements, in the same method. Most of those were relaxed by a learned potential and then loosely by DFT, which in a few left the potential's cell as it was.", "In our tests the cohesive energies of Th to Cm missed by up to 1 eV per atom.", "A label such as O1 counts that element's sites, in the structure's order.", "The formation energy is relative to α-Np, solid I₂ and O₂ molecules.", "Our list of phases has no other structure of this formula, so none was compared.", "A partly filled 5f shell has several states in r²SCAN, and a calculation can end in one that is up to 0.1 eV per atom above the lowest, with another gap and another ranking of the magnetic orders.", "The moments on neptunium are the spins alone, without the orbital moment, which opposes the spin and is usually as large or larger. The real moments on neptunium, and their order, may be quite different, or they may vanish.", "Neptunium has no stable isotope, so this crystal is radioactive.", "With spin–orbit coupling a gap in r²SCAN+rVV10 is usually too narrow, so it needn't be nearer the real one than the gap without.", "r²SCAN+rVV10 can choose the wrong magnetic order, or give one to a crystal that really has none."], "caution": "Some of these results are doubtful; see the notes after them.", "structure": {"origin_choice": 2, "cell": {"a": 9.771, "c": 5.297}, "sites": [["Np", "2a", 0.25, 0.25, 0.25], ["I", "8g", 0.0289, 0.7488, 0.22], ["O", "8g", 0.0565, 0.3352, 0.0436], ["O", "8g", 0.0922, 0.326, 0.5514], ["O", "8g", 0.1259, 0.8356, 0.7545]], "relaxed_in": "r²SCAN+rVV10", "before_relaxation": {"source": "a measured one from the Crystallography Open Database", "space_group": "P4_2/n", "origin_choice": 2, "cell": {"a": 9.879, "c": 5.306}, "sites": [["Np", "2a", 0.25, 0.25, 0.25], ["I", "8g", 0.0273, 0.7484, 0.2176], ["O", "8g", 0.056, 0.3296, 0.0496], ["O", "8g", 0.0944, 0.3223, 0.5589], ["O", "8g", 0.128, 0.8396, 0.751]]}}, "values": {"formation_energy_eV_per_atom": -0.933, "energy_above_hull_meV_per_atom": 6, "cohesive_energy_eV_per_atom": 3.57, "band_gap_eV": 1.6, "gap_is_direct": true, "least_direct_gap_eV": 1.6, "density_g_per_cm3": 6.15, "volume_Å3_per_atom": 14.87, "magnetic_order": "ferromagnetic", "kind_of_order_is_decided_in_this_method": false, "net_moment_μB_per_formula_unit": 3.0, "formation_energy_with_spin_orbit_eV_per_atom": -0.918, "band_gap_with_spin_orbit_eV": 1.44, "dimensions_of_bonding": 1, "is_polar": false, "nearest_neighbours_Å": {"I–O": 1.8, "Np–O": 2.34}, "neighbours": {"Np": "8 O at 2.34 Å", "I": "3 O (1 at 1.80, 1 at 1.82 and 1 at 1.84 Å) [IO₃ trigonal pyramid]", "O1": "1 I at 1.82 Å and 1 Np at 2.34 Å", "O2": "1 I at 1.84 Å and 1 Np at 2.34 Å", "O3": "1 I at 1.80 Å"}, "lowest_mixture_of_other_formulas": [{"formula": "NpO2(IO3)2", "space_group": "P2_1/c", "share_of_atoms": 0.647, "formation_energy_eV_per_atom": -1.304, "structure_is_by_analogy": true}, {"formula": "I2O5", "space_group": "P2_1/c", "share_of_atoms": 0.329, "formation_energy_eV_per_atom": -0.289, "structure_is_from": "the Materials Project"}, {"formula": "I2", "share_of_atoms": 0.024}], "energy_above_that_mixture_meV_per_atom": 6}, "measured": ["Measured at 193 K: a = 9.879 Å and c = 5.306 Å (Bray et al., Inorganic Chemistry, 2007; COD 4308168). The relaxed volume is 2.3% smaller. In the measured cell, the relaxed fractional coordinates put every atom within 0.07 Å of its measured place.", "Measured: volume 15.23 Å³/atom (193 K, diffraction)."], "notes_on_the_results": {"notes": ["Another state ties with parallel spins, which are shown by convention.", "The lowest orders that were compared lie within 1 meV per magnetic atom of each other, so in this method the crystal would order only below about 10 K, if at all, unless other pairs of spins couple more strongly.", "In a separate calculation of its elastic constants at 0 K, a strain lowered the structure's energy, so it came out mechanically unstable. These values are for it undistorted.", "Through its 8 O, Np shares corners with 8 I. Through its 3 O, I shares corners with 2 Np.", "The strongest bonds, judged by their lengths, form chains, and the shortest contact between those is O–O at 2.67 Å.", "The relaxed crystal is itself among the listed phases, one from the Materials Project, and the Materials Project or the COD lists a sample in its space group.", "The magnetic order is undecided, since the lowest states are too close to rank with confidence.", "The band gap is direct, at a point near k = (0.43, 0.16, 0.5). Both edges of the gap belong to the majority spin. The conduction bands are as low at A, to within 0.01 eV. r²SCAN puts the filled 5f levels of neptunium too high and the empty ones too low, so the real gap may be much wider than r²SCAN's, as it was by 1.5 to 2 eV in our tests of three dioxides. Here k is in the reciprocal axes of the conventional cell.", "Its band edges weren't searched for again with spin–orbit coupling, so its gap with that may be too wide."]}, "run_times": {"relaxation_and_ground_state": ["The learned potential PET-OMat, first guess at the structure, which DFT may not use (34 atoms): 15 s on 4 vCPUs (AMD EPYC).", "r²SCAN+rVV10 single point, 9 runs (spin-polarised): from 25 s (34 atoms, 24 k-points, light settings) to 87 s (68 atoms, 16 k-points, light settings) on 16 vCPUs (AMD EPYC), summing to 7.2 min.", "r²SCAN+rVV10 single point (34 atoms, 24 k-points, light settings): 41 s on 4 vCPUs (AMD EPYC).", "r²SCAN+rVV10 relaxation, 3 runs (34 atoms, spin-polarised): from 95 s (72 k-points, 2 steps) to 6.5 min (24 k-points, 13 steps) on 16 vCPUs (AMD EPYC), summing to 11 min.", "r²SCAN+rVV10 single point with band energies, 4 runs (34 atoms, spin-polarised): from 59 s (12 k-points, bands at 15 k-points) to 86 s (72 k-points, bands at 43 k-points) on 16 vCPUs (AMD EPYC), summing to 5.0 min.", "r²SCAN+rVV10+SOC single point with band energies (34 atoms, 12 k-points, bands at 15 k-points): 5.9 min on 16 vCPUs (AMD EPYC).", "Together these used 7.7 vCPU-hours."]}}